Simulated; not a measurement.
{"formula": "Sr2Pd3CuAl4", "space_group": "P-4m2", "property": "Bader charges", "method": {"name": "r²SCAN, with Bader's analysis of the density", "program": "our DFT code", "known_error": "In our tests on over 100 crystals, our DFT code's and VASP's mean charges of an element differed by 0.01 e in the median, and by about 0.3 e at most, in perchlorates, where our DFT code's match a calculation with all the electrons."}, "notes": ["Sites are numbered by element in the order of the structure's list, and are given only where an element's atoms differ by 0.05 e or more.", "A Bader charge is not an oxidation state: in a salt it's usually smaller, and in an alloy it also counts how the atoms share the space.", "Our own script averages the atoms' charges, and gives any maximum of the density on a bond between two like atoms of a non-metal or metalloid to those atoms.", "Electrons between the atoms, as in an electride, count as an atom's unless the density has a maximum there."], "values": {"mean_charges_e": {"Sr": 1.38, "Pd": -2.27, "Cu": -1.14, "Al": 1.3}, "charges_of_unlike_sites_e": {"Pd1": -1.89, "Pd2": -2.46, "Al1": 1.34, "Al2": 1.34, "Al3": 1.26}, "mean_basin_volumes_Å3": {"Sr": 18.4, "Pd": 31.4, "Cu": 21.8, "Al": 11.5}}, "structure": {"cell": {"a": 4.437, "c": 10.104}, "sites": [["Sr", "2g", 0, 0.5, 0.2425], ["Pd", "1a", 0, 0, 0], ["Pd", "2g", 0, 0.5, 0.6291], ["Cu", "1b", 0.5, 0.5, 0], ["Al", "1c", 0.5, 0.5, 0.5], ["Al", "1d", 0, 0, 0.5], ["Al", "2g", 0, 0.5, 0.8854]], "relaxed_in": "r²SCAN", "starting_structure": "a calculated one from the Alexandria database"}, "ground_state": {"method": "r²SCAN", "program": "our DFT code", "energy_above_hull_meV_per_atom": 42, "magnetic_order": "none"}, "run_times": {"this_property": ["Our DFT code, r²SCAN single point with Bader charges (10 atoms, 432 k-points): 56 s on 4 vCPUs (AMD EPYC)."]}}